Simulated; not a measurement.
{"material": "ScAl₃ on AlN(0001)", "family": "contacts to nitride semiconductors", "design": {"semiconductor": "AlN", "face": "(0001)", "contact": "ScAl3"}, "name": "ScAl₃ on AlN(0001)", "semiconductor": "AlN", "semiconductor_face": "(0001)", "contact": "ScAl3", "contact_structure": "Cu₃Au type", "contact_space_group": "Pm-3m", "spin": "none, so any magnetic order is left out", "terminating_element": null, "segregated_element": null, "method": "Periodic cells of alternating semiconductor and contact, each with two interfaces and its own orientation of the contact, which takes the strain. The learned potential PET-MAD chose each cell's endings and arrangement. Our DFT code then relaxed all but the semiconductor's middle in r²SCAN (PAW, 480 eV). A barrier joins r²SCAN's Fermi level to the bulk's HSE06 band edges through the electrostatic potential in that middle, with spin–orbit coupling in the valence edge. It is the named face's, and the interface energy is the mean of that face's and the opposite one's. The interface energy is against the bulk semiconductor and the strained contact, whose strain energy is the learned potential's, at the chemical potentials given, which are in the middle of any range that is left free, and against the pure element for any added atoms. That with no reservoir has each cell at the potentials that favour it least, of those that the two crystals allow. A relaxation has settled once its forces are under 0.12 eV/Å and the next step promises under 0.03 eV, or once they are under 0.35 eV/Å and two steps have gained under 0.03 eV.", "check_against_measurements": {"summary": "This method failed its comparison with measurements on such contacts. Against published electron barriers of 13 contacts on GaN and AlN, it was 1.16 eV off (root mean square), though studies of n-type and p-type layers differ by more than that among themselves. Within one study, the difference between two contacts was 1.00 eV off, which is worse than the 0.42 eV of predicting none. AlGaN₂, BN, most compounds and interface energies are unchecked. That comparison came before the search was made to favour stoichiometric faces, and a rerun of most of its cases was still worse than predicting none. The calculated gaps of GaN and AlN are 3.15 and 5.61 eV, against a measured 3.43 (Liu et al., MRS Proceedings) and 6.02 (Physical Review B 82, 075208, 2010). So these values are this method's, and aren't known to be a real contact's.", "properties": {}}, "notes": ["on this polar face the barrier is rough, as the potential's slope in the semiconductor's middle is followed in a straight line to the face", "every interface is clean and at 0 K; the search lets the outer 3 to 4 Å of each crystal mix, which for a reactive metal can take up most or all of the contact, as that may be only 11 Å thick", "the search is short and can miss the lowest arrangement, and the barriers have no image lowering or band bending", "the k-mesh is shifted to leave out the zone's centre, so states at a band's very edge aren't sampled; a negative barrier means that the Fermi level lies in the band, and its size is rough", "VASP supplied the band edges' small steps from the k-mesh to the true extrema, and the spin–orbit shift", "in choosing the cells, any more or less N than a stoichiometric face has was priced at whichever end of the semiconductor's range of chemical potentials favours it least", "the search could add or remove outer atoms, so the element that meets the contact needn't be the one that usually ends this face"], "electron_barrier_eV": 2.24, "hole_barrier_eV": 3.37, "hse06_band_gap_eV": 5.61, "interface_energy_J_per_m2": 1.86, "interface_energy_with_no_reservoir_J_per_m2": 2.08, "values_are": "means over the cells", "cells_without_a_result": 0, "barrier_standard_error_eV": 0.19, "barrier_standard_error_is": "from the 0.27 eV by which such a contact's cells usually scatter", "chemical_potentials_against_the_elements_eV": {"Al": -0.33, "N": -2.94, "Sc": -0.98}, "cells": [{"contact_face": "(100)", "contact_strains_percent": [-3.2, -6.9], "area_angstrom2": 75.2, "formula": "Al140N81Sc20", "electron_barrier_eV": 2.31, "hole_barrier_eV": 3.3, "interface_energy_J_per_m2": 1.77, "rough_electron_barrier_at_the_opposite_face_eV": 1.87, "k_mesh": [6, 2, 1], "largest_force_eV_per_angstrom": 0.052, "relaxation_settled": true, "thickest_mixed_layer_angstrom": 0.0, "contact_atoms": 79, "contact_atoms_over_3.6_angstrom_from_the_semiconductors": 60, "structure_from_the_learned_potential": {"lattice_angstrom": [[0.0, 5.38, 0.0], [-13.977, -2.69, 0.0], [-6.354, -1.175, 39.741]], "species": ["Al", "Al", "Al", "Al", "Al", "Sc", "Sc", "Sc", "Sc", "Sc", "Al", "Al", "Al", "Al", "Al", "Al", "Al", "Al", "Al", "N", "N", "N", "N", "N", "N", "N", "N", "N", "Al", "Al", "Al", "Al", "Al", "Al", "Al", "Al", "Al", "N", "N", "N", "N", "N", "N", "N", "N", "N", "Al", "Al", "Al", "Al", "Al", "Al", "Al", "Al", "Al", "N", "N", "N", "N", "N", "N", "N", "N", "N", "Al", "Al", "Al", "Al", "Al", "Al", "Al", "Al", "Al", "N", "N", "N", "N", "N", "N", "N", "N", "N", "Al", "Al", "Al", "Al", "Al", "Al", "Al", "Al", "Al", "N", "N", "N", "N", "N", "N", "N", "N", "N", "Al", "Al", "Al", "Al", "Al", "Al", "Al", "Al", "Al", "N", "N", "N", "N", "N", "N", "N", "N", "N", "Al", "Al", "Al", "Al", "Al", "Al", "Al", "Al", "Al", "N", "N", "N", "N", "N", "N", "N", "N", "N", "Al", "Al", "Al", "Al", "Al", "Al", "Al", "Al", "Al", "N", "N", "N", "N", "N", "N", "N", "N", "N", "Al", "Al", "Al", "Al", "Al", "Al", "Al", "Al", "Al", "N", "N", "N", "N", "N", "N", "N", "N", "N", "Al", "Al", "Al", "Al", "Al", "Al", "Al", "Al", "Al", "Al", "Sc", "Sc", "Sc", "Sc", "Al", "Al", "Sc", "Al", "Al", "Al", "Al", "Al", "Al", "Al", "Al", "Al", "Al", "Al", "Al", "Al", "Al", "Al", "Al", "Al", "Sc", "Sc", "Sc", "Sc", "Sc", "Al", "Al", "Al", "Al", "Al", "Al", "Al", "Al", "Al", "Al", "Al", "Al", "Al", "Al", "Al", "Sc", "Sc", "Sc", "Sc", "Sc", "Al", "Al", "Al", "Al", "Al", "Al", "Al", "Al", "Al", "Al"], "cartesian_positions_angstrom": [[-6.693, 1.354, -14.431], [-1.094, 1.357, -14.429], [-3.893, 4.046, -14.413], [-12.253, 1.279, -14.447], [-9.514, -1.272, -14.431], [-9.48, 1.434, -14.428], [-12.29, -1.427, -14.424], [-1.076, 4.055, -14.363], [-6.713, 4.038, -14.349], [-3.895, 1.356, -14.323], [-10.875, 2.681, -12.268], [-13.874, -2.638, -12.219], [-7.884, 2.65, -12.218], [-2.862, -0.062, -12.176], [-8.958, 0.037, -12.172], [-4.922, 2.784, -12.173], [-12.733, -0.021, -12.167], [-1.906, 2.646, -12.162], [-5.867, 0.083, -12.153], [-10.871, 2.688, -10.336], [-9.282, -0.017, -10.304], [-13.974, -2.685, -10.287], [-12.455, 0.014, -10.297], [-7.769, 2.681, -10.287], [-1.597, 2.669, -10.27], [-3.082, -0.018, -10.262], [-6.168, 0.014, -10.259], [-4.685, 2.701, -10.259], [-10.87, -0.893, -9.716], [-9.323, 1.79, -9.681], [-12.422, 1.804, -9.675], [-7.731, -0.907, -9.663], [-1.538, 4.468, -9.654], [-0.031, 1.788, -9.656], [-3.14, 1.776, -9.646], [-6.224, 1.796, -9.639], [-4.633, 4.478, -9.632], [-10.872, -0.895, -7.828], [-9.323, 1.792, -7.804], [-12.42, 1.796, -7.8], [-7.757, -0.899, -7.79], [-0.005, 1.792, -7.786], [-1.546, 4.477, -7.78], [-3.116, 1.787, -7.775], [-6.218, 1.793, -7.77], [-4.652, 4.481, -7.765], [-9.32, -0.002, -7.182], [-12.421, 0.0, -7.18], [-10.87, 2.695, -7.179], [-7.772, 2.688, -7.164], [-13.972, -2.692, -7.164], [-1.558, 2.685, -7.16], [-6.21, -0.001, -7.156], [-3.1, -0.004, -7.153], [-4.663, 2.687, -7.15], [-12.421, -0.0, -5.293], [-9.321, -0.001, -5.294], [-10.871, 2.692, -5.292], [-6.214, -0.002, -5.276], [-7.77, 2.689, -5.282], [-3.103, -0.003, -5.274], [-4.66, 2.687, -5.272], [0.003, -0.001, -5.282], [-1.553, 2.687, -5.279], [0.002, 1.793, -4.674], [-10.871, -0.896, -4.675], [-12.422, 1.792, -4.675], [-7.768, -0.897, -4.673], [-9.321, 1.792, -4.675], [-4.659, 4.482, -4.668], [-6.215, 1.792, -4.67], [-1.551, 4.481, -4.67], [-3.106, 1.791, -4.668], [0.0, 1.793, -2.781], [-10.871, -0.897, -2.781], [-12.424, 1.793, -2.781], [-7.765, -0.897, -2.781], [-9.318, 1.793, -2.781], [-4.659, 4.483, -2.781], [-6.212, 1.793, -2.781], [-1.553, 4.483, -2.781], [-3.106, 1.793, -2.781], [-12.424, 0.0, -2.193], [-9.318, 0.0, -2.193], [-10.871, 2.69, -2.193], [-6.212, 0.0, -2.193], [-7.765, 2.69, -2.193], [-3.106, 0.0, -2.193], [-4.659, 2.69, -2.193], [0.0, 0.0, -2.193], [-1.553, 2.69, -2.193], [-12.424, 0.0, -0.294], [-9.318, 0.0, -0.294], [-10.871, 2.69, -0.294], [-6.212, 0.0, -0.294], [-7.765, 2.69, -0.294], [-3.106, 0.0, -0.294], [-4.659, 2.69, -0.294], [0.0, 0.0, -0.294], [-1.553, 2.69, -0.294], [0.0, 1.793, 0.294], [-10.871, -0.897, 0.294], [-12.424, 1.793, 0.294], [-7.765, -0.897, 0.294], [-9.318, 1.793, 0.294], [-4.659, 4.483, 0.294], [-6.212, 1.793, 0.294], [-1.553, 4.483, 0.294], [-3.106, 1.793, 0.294], [0.0, 1.793, 2.193], [-10.871, -0.897, 2.193], [-12.424, 1.793, 2.193], [-7.765, -0.897, 2.193], [-9.318, 1.793, 2.193], [-4.659, 4.483, 2.193], [-6.212, 1.793, 2.193], [-1.553, 4.483, 2.193], [-3.106, 1.793, 2.193], [-12.424, 0.0, 2.781], [-9.318, 0.0, 2.781], [-10.871, 2.69, 2.781], [-6.212, 0.0, 2.781], [-7.765, 2.69, 2.781], [-3.106, 0.0, 2.781], [-4.659, 2.69, 2.781], [0.0, 0.0, 2.781], [-1.553, 2.69, 2.781], [-12.429, -0.004, 4.696], [-9.313, 0.002, 4.689], [-10.866, 2.686, 4.696], [-6.219, -0.001, 4.694], [-7.768, 2.696, 4.688], [-3.099, -0.001, 4.694], [-4.659, 2.688, 4.696], [-0.004, 0.002, 4.689], [-1.55, 2.696, 4.687], [-0.012, 1.789, 5.265], [-10.864, -0.893, 5.247], [-12.43, 1.796, 5.248], [-7.771, -0.9, 5.275], [-9.306, 1.79, 5.265], [-4.659, 4.49, 5.249], [-6.224, 1.795, 5.252], [-1.546, 4.48, 5.275], [-3.094, 1.795, 5.251], [-4.658, -0.881, 7.16], [-10.862, -0.891, 7.156], [-12.432, 1.799, 7.156], [-3.085, 1.799, 7.162], [-6.233, 1.799, 7.164], [-0.026, 1.786, 7.193], [-9.291, 1.786, 7.193], [-1.537, 4.478, 7.217], [-7.78, -0.9, 7.218], [-4.659, 2.684, 7.658], [-12.431, -0.005, 7.677], [-10.863, 2.685, 7.677], [-3.101, 0.012, 7.721], [-6.215, 0.011, 7.723], [-9.335, 0.004, 7.774], [-13.959, 2.693, 7.774], [-7.756, 2.693, 7.79], [-1.562, 2.693, 7.79], [-4.66, 2.661, 9.528], [-12.439, -0.032, 9.557], [-10.858, 2.659, 9.558], [-3.11, 0.009, 9.637], [-6.208, 0.008, 9.64], [-9.38, 0.01, 9.757], [-13.915, 2.699, 9.758], [-1.584, 2.714, 9.802], [-7.736, 2.714, 9.804], [-4.658, 4.417, 10.117], [-12.334, 1.704, 10.2], [-10.964, -0.984, 10.201], [-6.132, 1.778, 10.275], [-3.189, 1.778, 10.277], [-9.345, 1.838, 10.298], [-13.953, -0.852, 10.297], [-1.55, 4.559, 10.306], [-7.771, -0.821, 10.308], [-4.66, 3.028, 12.529], [-1.809, 2.809, 12.661], [-7.512, 2.807, 12.662], [-13.158, -2.475, 12.684], [-10.141, 0.216, 12.687], [-10.312, 2.909, 12.724], [-12.985, 0.218, 12.723], [-4.665, 0.328, 12.741], [-7.419, 0.112, 12.903], [-1.906, 0.114, 12.902], [-11.662, -1.124, 14.766], [-11.638, 1.565, 14.767], [-6.041, -1.172, 14.784], [-3.282, 4.21, 14.783], [-0.452, 4.186, 14.798], [-8.869, -1.196, 14.8], [-0.471, 1.515, 14.814], [-8.851, 1.514, 14.816], [-3.268, 1.559, 14.824], [-6.054, 1.556, 14.827], [-13.042, 0.182, 16.938], [-10.252, 2.87, 16.939], [-4.66, 2.868, 16.96], [-1.864, 0.178, 16.907], [-7.455, 0.175, 16.91], [-13.041, -2.506, 16.903], [-10.257, 0.182, 16.904], [-4.661, 0.18, 16.91], [-1.864, 2.87, 16.919], [-7.457, 2.867, 16.921], [-11.648, -1.163, 19.025], [-8.856, 1.521, 19.026], [-3.26, 1.522, 19.024], [-0.463, 4.219, 19.021], [-6.061, -1.168, 19.025], [-0.463, 1.526, 19.022], [-11.646, 1.526, 19.025], [-6.06, 1.517, 19.026], [-3.26, 4.215, 19.023], [-8.855, -1.166, 19.026], [-13.041, 0.182, 21.134], [-10.249, 2.868, 21.14], [-4.66, 2.855, 21.117], [-1.86, 0.186, 21.122], [-7.458, 0.173, 21.138], [-13.041, -2.507, 21.137], [-10.251, 0.179, 21.141], [-4.662, 0.165, 21.132], [-1.86, 2.879, 21.132], [-7.46, 2.864, 21.136], [-11.639, -1.182, 23.273], [-8.862, 1.54, 23.272], [-3.26, 1.518, 23.236], [-0.461, 4.248, 23.239], [-6.06, -1.201, 23.234], [-0.456, 1.55, 23.253], [-11.647, 1.508, 23.27], [-6.064, 1.493, 23.25], [-3.261, 4.208, 23.219], [-8.852, -1.15, 23.267]]}, "structure_relaxed_in_r2scan": {"lattice_angstrom": [[0.0, 5.38, 0.0], [-13.977, -2.69, 0.0], [-6.371, -1.193, 39.621]], "species": ["Al", "Al", "Al", "Al", "Al", "Sc", "Sc", "Sc", "Sc", "Sc", "Al", "Al", "Al", "Al", "Al", "Al", "Al", "Al", "Al", "N", "N", "N", "N", "N", "N", "N", "N", "N", "Al", "Al", "Al", "Al", "Al", "Al", "Al", "Al", "Al", "N", "N", "N", "N", "N", "N", "N", "N", "N", "Al", "Al", "Al", "Al", "Al", "Al", "Al", "Al", "Al", "N", "N", "N", "N", "N", "N", "N", "N", "N", "Al", "Al", "Al", "Al", "Al", "Al", "Al", "Al", "Al", "N", "N", "N", "N", "N", "N", "N", "N", "N", "Al", "Al", "Al", "Al", "Al", "Al", "Al", "Al", "Al", "N", "N", "N", "N", "N", "N", "N", "N", "N", "Al", "Al", "Al", "Al", "Al", "Al", "Al", "Al", "Al", "N", "N", "N", "N", "N", "N", "N", "N", "N", "Al", "Al", "Al", "Al", "Al", "Al", "Al", "Al", "Al", "N", "N", "N", "N", "N", "N", "N", "N", "N", "Al", "Al", "Al", "Al", "Al", "Al", "Al", "Al", "Al", "N", "N", "N", "N", "N", "N", "N", "N", "N", "Al", "Al", "Al", "Al", "Al", "Al", "Al", "Al", "Al", "N", "N", "N", "N", "N", "N", "N", "N", "N", "Al", "Al", "Al", "Al", "Al", "Al", "Al", "Al", "Al", "Al", "Sc", "Sc", "Sc", "Sc", "Al", "Al", "Sc", "Al", "Al", "Al", "Al", "Al", "Al", "Al", "Al", "Al", "Al", "Al", "Al", "Al", "Al", "Al", "Al", "Al", "Sc", "Sc", "Sc", "Sc", "Sc", "Al", "Al", "Al", "Al", "Al", "Al", "Al", "Al", "Al", "Al", "Al", "Al", "Al", "Al", "Al", "Sc", "Sc", "Sc", "Sc", "Sc", "Al", "Al", "Al", "Al", "Al", "Al", "Al", "Al", "Al", "Al"], "cartesian_positions_angstrom": [[-6.692, 1.359, -14.26], [-1.063, 1.39, -14.254], [-3.887, 4.064, -14.218], [-12.236, 1.289, -14.368], [-9.504, -1.244, -14.364], [-9.479, 1.463, -14.366], [-12.252, -1.414, -14.356], [-1.061, 4.091, -14.278], [-6.718, 4.042, -14.27], [-3.872, 1.377, -14.262], [-10.883, 2.656, -12.227], [-13.824, -2.667, -12.162], [-7.881, 2.698, -12.162], [-2.83, 0.025, -12.135], [-8.868, 0.045, -12.175], [-4.955, 2.718, -12.128], [-12.854, 0.019, -12.164], [-1.95, 2.723, -12.129], [-5.828, 0.037, -12.114], [-10.873, 2.683, -10.306], [-9.278, -0.027, -10.297], [-13.971, -2.673, -10.234], [-12.467, 0.025, -10.281], [-7.773, 2.673, -10.236], [-1.603, 2.676, -10.229], [-3.079, -0.012, -10.217], [-6.161, 0.01, -10.21], [-4.689, 2.702, -10.207], [-10.877, -0.889, -9.742], [-9.325, 1.779, -9.694], [-12.425, 1.808, -9.672], [-7.728, -0.912, -9.667], [-1.536, 4.474, -9.652], [-0.034, 1.798, -9.651], [-3.142, 1.779, -9.64], [-6.223, 1.792, -9.632], [-4.629, 4.478, -9.622], [-10.874, -0.894, -7.819], [-9.327, 1.787, -7.788], [-12.418, 1.797, -7.774], [-7.76, -0.899, -7.767], [-0.004, 1.797, -7.759], [-1.544, 4.48, -7.751], [-3.115, 1.789, -7.742], [-6.22, 1.792, -7.738], [-4.65, 4.48, -7.73], [-9.322, -0.004, -7.192], [-12.419, 0.002, -7.187], [-10.869, 2.697, -7.19], [-7.776, 2.686, -7.173], [-13.971, -2.689, -7.17], [-1.558, 2.689, -7.162], [-6.211, -0.003, -7.16], [-3.098, -0.003, -7.155], [-4.665, 2.686, -7.152], [-12.419, 0.0, -5.283], [-9.322, -0.0, -5.286], [-10.87, 2.694, -5.286], [-6.215, -0.003, -5.264], [-7.772, 2.688, -5.274], [-3.102, -0.002, -5.26], [-4.661, 2.687, -5.258], [0.005, 0.0, -5.272], [-1.552, 2.688, -5.266], [0.003, 1.794, -4.681], [-10.87, -0.896, -4.682], [-12.42, 1.794, -4.684], [-7.77, -0.898, -4.682], [-9.322, 1.792, -4.684], [-4.659, 4.482, -4.676], [-6.216, 1.792, -4.678], [-1.549, 4.482, -4.677], [-3.106, 1.792, -4.675], [0.0, 1.793, -2.781], [-10.871, -0.897, -2.781], [-12.424, 1.793, -2.781], [-7.765, -0.897, -2.781], [-9.318, 1.793, -2.781], [-4.659, 4.483, -2.781], [-6.212, 1.793, -2.781], [-1.553, 4.483, -2.781], [-3.106, 1.793, -2.781], [-12.424, 0.0, -2.193], [-9.318, 0.0, -2.193], [-10.871, 2.69, -2.193], [-6.212, 0.0, -2.193], [-7.765, 2.69, -2.193], [-3.106, 0.0, -2.193], [-4.659, 2.69, -2.193], [0.0, 0.0, -2.193], [-1.553, 2.69, -2.193], [-12.424, 0.0, -0.294], [-9.318, 0.0, -0.294], [-10.871, 2.69, -0.294], [-6.212, 0.0, -0.294], [-7.765, 2.69, -0.294], [-3.106, 0.0, -0.294], [-4.659, 2.69, -0.294], [0.0, 0.0, -0.294], [-1.553, 2.69, -0.294], [0.0, 1.793, 0.294], [-10.871, -0.897, 0.294], [-12.424, 1.793, 0.294], [-7.765, -0.897, 0.294], [-9.318, 1.793, 0.294], [-4.659, 4.483, 0.294], [-6.212, 1.793, 0.294], [-1.553, 4.483, 0.294], [-3.106, 1.793, 0.294], [0.0, 1.793, 2.193], [-10.871, -0.897, 2.193], [-12.424, 1.793, 2.193], [-7.765, -0.897, 2.193], [-9.318, 1.793, 2.193], [-4.659, 4.483, 2.193], [-6.212, 1.793, 2.193], [-1.553, 4.483, 2.193], [-3.106, 1.793, 2.193], [-12.424, 0.0, 2.781], [-9.318, 0.0, 2.781], [-10.871, 2.69, 2.781], [-6.212, 0.0, 2.781], [-7.765, 2.69, 2.781], [-3.106, 0.0, 2.781], [-4.659, 2.69, 2.781], [0.0, 0.0, 2.781], [-1.553, 2.69, 2.781], [-12.429, -0.003, 4.682], [-9.313, 0.002, 4.678], [-10.865, 2.687, 4.682], [-6.22, -0.0, 4.681], [-7.767, 2.695, 4.675], [-3.098, -0.001, 4.681], [-4.659, 2.688, 4.681], [-0.004, 0.002, 4.678], [-1.551, 2.696, 4.675], [-0.012, 1.791, 5.278], [-10.866, -0.893, 5.26], [-12.428, 1.797, 5.26], [-7.771, -0.9, 5.287], [-9.306, 1.791, 5.278], [-4.659, 4.489, 5.258], [-6.222, 1.796, 5.265], [-1.546, 4.48, 5.287], [-3.095, 1.796, 5.265], [-4.658, -0.884, 7.147], [-10.865, -0.891, 7.15], [-12.429, 1.799, 7.15], [-3.088, 1.799, 7.158], [-6.23, 1.799, 7.158], [-0.024, 1.79, 7.183], [-9.293, 1.79, 7.184], [-1.539, 4.477, 7.202], [-7.779, -0.902, 7.202], [-4.659, 2.688, 7.698], [-12.431, -0.003, 7.715], [-10.863, 2.686, 7.716], [-3.103, 0.008, 7.747], [-6.214, 0.008, 7.747], [-9.334, 0.004, 7.794], [-13.96, 2.694, 7.794], [-7.755, 2.693, 7.822], [-1.563, 2.692, 7.821], [-4.659, 2.67, 9.55], [-12.438, -0.028, 9.578], [-10.855, 2.662, 9.579], [-3.106, -0.0, 9.634], [-6.21, 0.001, 9.634], [-9.365, 0.006, 9.726], [-13.927, 2.697, 9.727], [-1.582, 2.705, 9.792], [-7.737, 2.705, 9.794], [-4.659, 4.422, 10.191], [-12.344, 1.712, 10.25], [-10.949, -0.977, 10.251], [-6.131, 1.768, 10.309], [-3.187, 1.767, 10.308], [-9.34, 1.824, 10.326], [-13.954, -0.865, 10.325], [-1.546, 4.554, 10.322], [-7.77, -0.825, 10.322], [-4.662, 2.999, 12.582], [-1.807, 2.808, 12.717], [-7.514, 2.807, 12.719], [-13.146, -2.475, 12.771], [-10.151, 0.215, 12.771], [-10.32, 2.909, 12.748], [-12.976, 0.219, 12.748], [-4.661, 0.31, 12.831], [-7.42, 0.122, 12.916], [-1.9, 0.122, 12.913], [-11.655, -1.132, 14.833], [-11.639, 1.558, 14.83], [-6.052, -1.182, 14.837], [-3.27, 4.197, 14.832], [-0.459, 4.19, 14.861], [-8.862, -1.19, 14.861], [-0.461, 1.52, 14.881], [-8.858, 1.519, 14.885], [-3.255, 1.546, 14.883], [-6.068, 1.545, 14.884], [-13.046, 0.184, 16.957], [-10.248, 2.873, 16.96], [-4.661, 2.865, 16.972], [-1.861, 0.176, 16.945], [-7.461, 0.176, 16.95], [-13.032, -2.505, 16.958], [-10.261, 0.184, 16.964], [-4.662, 0.175, 16.945], [-1.868, 2.867, 16.972], [-7.453, 2.867, 16.976], [-11.649, -1.161, 19.056], [-8.851, 1.521, 19.058], [-3.26, 1.521, 19.044], [-0.462, 4.216, 19.044], [-6.066, -1.167, 19.045], [-0.466, 1.524, 19.049], [-11.643, 1.53, 19.056], [-6.065, 1.52, 19.053], [-3.26, 4.215, 19.035], [-8.856, -1.168, 19.056], [-13.044, 0.182, 21.139], [-10.249, 2.871, 21.159], [-4.663, 2.862, 21.121], [-1.86, 0.186, 21.118], [-7.462, 0.177, 21.14], [-13.039, -2.506, 21.148], [-10.252, 0.181, 21.165], [-4.665, 0.172, 21.135], [-1.861, 2.875, 21.133], [-7.462, 2.864, 21.156], [-11.639, -1.19, 23.271], [-8.867, 1.554, 23.268], [-3.261, 1.522, 23.208], [-0.461, 4.244, 23.208], [-6.065, -1.194, 23.214], [-0.455, 1.555, 23.233], [-11.658, 1.504, 23.265], [-6.07, 1.493, 23.24], [-3.261, 4.212, 23.173], [-8.844, -1.14, 23.261]]}}, {"contact_face": "(110)", "contact_strains_percent": [1.4, -6.9], "area_angstrom2": 66.8, "formula": "Al110N72Sc16", "electron_barrier_eV": 2.16, "hole_barrier_eV": 3.45, "interface_energy_J_per_m2": 1.96, "rough_electron_barrier_at_the_opposite_face_eV": 2.29, "k_mesh": [6, 2, 1], "largest_force_eV_per_angstrom": 0.081, "relaxation_settled": true, "thickest_mixed_layer_angstrom": 0.0, "contact_atoms": 54, "contact_atoms_over_3.6_angstrom_from_the_semiconductors": 41, "structure_from_the_learned_potential": {"lattice_angstrom": [[0.0, 5.38, 0.0], [-12.424, 0.0, 0.0], [5.724, 2.619, 36.826]], "species": ["Sc", "Sc", "Sc", "Al", "Al", "Al", "Al", "Al", "Al", "Al", "Al", "Al", "Sc", "Sc", "Sc", "Al", "Al", "Sc", "N", "N", "N", "N", "N", "N", "N", "N", "Al", "Al", "Al", "Al", "Al", "Al", "Al", "Al", "N", "N", "N", "N", "N", "N", "N", "N", "Al", "Al", "Al", "Al", "Al", "Al", "Al", "Al", "N", "N", "N", "N", "N", "N", "N", "N", "Al", "Al", "Al", "Al", "Al", "Al", "Al", "Al", "N", "N", "N", "N", "N", "N", "N", "N", "Al", "Al", "Al", "Al", "Al", "Al", "Al", "Al", "N", "N", "N", "N", "N", "N", "N", "N", "Al", "Al", "Al", "Al", "Al", "Al", "Al", "Al", "N", "N", "N", "N", "N", "N", "N", "N", "Al", "Al", "Al", "Al", "Al", "Al", "Al", "Al", "N", "N", "N", "N", "N", "N", "N", "N", "Al", "Al", "Al", "Al", "Al", "Al", "Al", "Al", "N", "N", "N", "N", "N", "N", "N", "N", "Al", "Al", "Al", "Al", "Al", "Al", "Al", "Al", "N", "N", "N", "N", "N", "N", "N", "N", "Al", "Al", "Al", "Al", "Al", "Al", "Al", "Al", "Al", "Al", "Sc", "Sc", "Al", "Sc", "Al", "Al", "Al", "Al", "Al", "Al", "Sc", "Sc", "Al", "Al", "Sc", "Al", "Al", "Al", "Al", "Al", "Al", "Al", "Al", "Al", "Al", "Sc", "Sc", "Sc", "Al", "Al", "Al", "Al", "Al", "Al"], "cartesian_positions_angstrom": [[-0.519, 0.353, -15.594], [-8.823, 0.354, -15.579], [-4.658, 0.325, -15.566], [-4.661, 3.007, -15.436], [-0.519, 3.045, -15.404], [-8.82, 3.046, -15.388], [-10.886, 1.808, -14.144], [-2.553, 4.307, -14.142], [-6.768, 4.307, -14.142], [-2.528, 1.678, -14.06], [-6.793, 1.679, -14.06], [-10.884, 4.452, -14.037], [-4.661, 2.898, -12.495], [-0.555, 3.25, -12.27], [-8.769, 3.254, -12.266], [-6.002, 0.186, -12.089], [-3.328, 0.187, -12.091], [-10.871, 0.666, -11.66], [-10.871, 2.512, -10.356], [-12.354, 5.301, -10.334], [-9.389, 5.299, -10.335], [-1.477, 2.73, -10.328], [-4.659, 2.764, -10.328], [-7.841, 2.73, -10.33], [-3.073, 0.068, -10.232], [-6.246, 0.068, -10.228], [-3.081, 1.889, -9.708], [-6.237, 1.889, -9.707], [-1.533, 4.5, -9.67], [-7.786, 4.5, -9.669], [-4.66, 4.537, -9.654], [-0.044, 1.735, -9.622], [-9.274, 1.734, -9.623], [-10.872, 4.288, -9.616], [-6.218, 1.827, -7.81], [-3.1, 1.826, -7.81], [-1.546, 4.489, -7.79], [-7.772, 4.488, -7.789], [-4.659, 4.512, -7.783], [-0.003, 1.763, -7.766], [-9.315, 1.763, -7.766], [-10.87, 4.425, -7.765], [-3.103, 0.028, -7.185], [-6.216, 0.028, -7.185], [-4.659, 2.712, -7.184], [-1.559, 2.697, -7.164], [-7.76, 2.696, -7.164], [-12.423, 5.351, -7.151], [-9.319, 5.351, -7.151], [-10.871, 2.645, -7.135], [-9.321, -0.01, -5.275], [-10.871, 2.675, -5.267], [-6.215, 5.388, -5.293], [-7.767, 2.69, -5.282], [-3.103, 5.388, -5.292], [-4.659, 2.696, -5.292], [0.003, -0.01, -5.275], [-1.551, 2.69, -5.282], [-10.871, 4.473, -4.664], [-0.006, 1.786, -4.666], [-7.76, 4.483, -4.672], [-9.313, 1.786, -4.666], [-4.659, 4.49, -4.681], [-6.209, 1.797, -4.675], [-1.559, 4.483, -4.672], [-3.11, 1.798, -4.675], [-10.871, 4.483, -2.781], [0.0, 1.793, -2.781], [-7.765, 4.483, -2.781], [-9.318, 1.793, -2.781], [-4.659, 4.483, -2.781], [-6.212, 1.793, -2.781], [-1.553, 4.483, -2.781], [-3.106, 1.793, -2.781], [-9.318, 0.0, -2.193], [-10.871, 2.69, -2.193], [-6.212, 5.38, -2.193], [-7.765, 2.69, -2.193], [-3.106, 5.38, -2.193], [-4.659, 2.69, -2.193], [0.0, 0.0, -2.193], [-1.553, 2.69, -2.193], [-9.318, 0.0, -0.294], [-10.871, 2.69, -0.294], [-6.212, 5.38, -0.294], [-7.765, 2.69, -0.294], [-3.106, 5.38, -0.294], [-4.659, 2.69, -0.294], [0.0, 0.0, -0.294], [-1.553, 2.69, -0.294], [-10.871, 4.483, 0.294], [0.0, 1.793, 0.294], [-7.765, 4.483, 0.294], [-9.318, 1.793, 0.294], [-4.659, 4.483, 0.294], [-6.212, 1.793, 0.294], [-1.553, 4.483, 0.294], [-3.106, 1.793, 0.294], [-10.871, 4.483, 2.193], [0.0, 1.793, 2.193], [-7.765, 4.483, 2.193], [-9.318, 1.793, 2.193], [-4.659, 4.483, 2.193], [-6.212, 1.793, 2.193], [-1.553, 4.483, 2.193], [-3.106, 1.793, 2.193], [-9.318, 0.0, 2.781], [-10.871, 2.69, 2.781], [-6.212, 5.38, 2.781], [-7.765, 2.69, 2.781], [-3.106, 5.38, 2.781], [-4.659, 2.69, 2.781], [0.0, 0.0, 2.781], [-1.553, 2.69, 2.781], [-9.317, -0.013, 4.679], [-10.878, 2.689, 4.689], [-6.205, 5.379, 4.69], [-7.758, 2.689, 4.689], [-3.106, 5.386, 4.696], [-4.653, 2.697, 4.704], [-0.006, -0.002, 4.689], [-1.559, 2.697, 4.703], [-10.878, 4.486, 5.252], [-0.01, 1.788, 5.255], [-7.758, 4.486, 5.253], [-9.317, 1.782, 5.222], [-4.653, 4.493, 5.276], [-6.203, 1.789, 5.257], [-1.559, 4.493, 5.276], [-3.106, 1.793, 5.28], [-9.316, 1.764, 7.11], [-0.008, 1.783, 7.171], [-6.203, 1.785, 7.175], [-10.88, 4.485, 7.175], [-7.754, 4.485, 7.176], [-1.56, 4.507, 7.209], [-4.65, 4.508, 7.21], [-3.106, 1.797, 7.215], [-10.853, 2.667, 7.661], [-7.783, 2.669, 7.666], [-1.544, 2.708, 7.734], [-4.666, 2.709, 7.735], [-9.318, 5.376, 7.716], [-0.001, 0.004, 7.766], [-6.21, 0.005, 7.767], [-3.105, 0.013, 7.814], [-10.813, 2.629, 9.535], [-7.829, 2.633, 9.543], [-1.52, 2.73, 9.635], [-4.69, 2.734, 9.637], [-9.32, 5.341, 9.658], [-12.401, 0.004, 9.752], [-6.235, 0.007, 9.753], [-3.105, 0.034, 9.814], [-10.844, 4.369, 10.165], [-7.795, 4.376, 10.171], [-3.106, 1.893, 10.215], [-6.252, 1.852, 10.196], [-12.385, 1.847, 10.196], [-9.323, 1.738, 10.25], [-1.528, 4.462, 10.382], [-4.684, 4.466, 10.386], [-11.485, 2.983, 12.505], [-7.117, 2.981, 12.507], [-6.979, 0.291, 12.578], [-11.61, 0.294, 12.578], [-3.086, 2.964, 12.642], [-3.089, 0.277, 12.656], [-9.298, 1.678, 13.607], [-9.296, 4.388, 13.827], [-5.108, 4.296, 14.055], [-1.062, 4.3, 14.053], [-1.06, 1.622, 14.106], [-5.11, 1.619, 14.114], [-11.323, 2.979, 15.412], [-7.273, 2.98, 15.413], [-7.249, 0.288, 15.443], [-11.347, 0.288, 15.445], [-3.084, 2.979, 15.547], [-3.084, 0.282, 15.541], [-0.987, 4.321, 16.942], [-5.181, 4.328, 16.931], [-9.295, 4.32, 16.893], [-0.992, 1.627, 16.947], [-5.176, 1.63, 16.947], [-9.297, 1.624, 16.896], [-3.088, 2.972, 18.401], [-7.231, 2.974, 18.355], [-11.361, 2.967, 18.368], [-3.087, 0.284, 18.442], [-7.237, 0.286, 18.413], [-11.352, 0.277, 18.412], [-1.003, 1.62, 19.842], [-5.16, 1.621, 19.87], [-9.297, 1.625, 19.817], [-1.004, 4.311, 19.862], [-5.162, 4.324, 19.845], [-9.296, 4.312, 19.852]]}, "structure_relaxed_in_r2scan": {"lattice_angstrom": [[0.0, 5.38, 0.0], [-12.424, 0.0, 0.0], [5.716, 2.614, 36.8]], "species": ["Sc", "Sc", "Sc", "Al", "Al", "Al", "Al", "Al", "Al", "Al", "Al", "Al", "Sc", "Sc", "Sc", "Al", "Al", "Sc", "N", "N", "N", "N", "N", "N", "N", "N", "Al", "Al", "Al", "Al", "Al", "Al", "Al", "Al", "N", "N", "N", "N", "N", "N", "N", "N", "Al", "Al", "Al", "Al", "Al", "Al", "Al", "Al", "N", "N", "N", "N", "N", "N", "N", "N", "Al", "Al", "Al", "Al", "Al", "Al", "Al", "Al", "N", "N", "N", "N", "N", "N", "N", "N", "Al", "Al", "Al", "Al", "Al", "Al", "Al", "Al", "N", "N", "N", "N", "N", "N", "N", "N", "Al", "Al", "Al", "Al", "Al", "Al", "Al", "Al", "N", "N", "N", "N", "N", "N", "N", "N", "Al", "Al", "Al", "Al", "Al", "Al", "Al", "Al", "N", "N", "N", "N", "N", "N", "N", "N", "Al", "Al", "Al", "Al", "Al", "Al", "Al", "Al", "N", "N", "N", "N", "N", "N", "N", "N", "Al", "Al", "Al", "Al", "Al", "Al", "Al", "Al", "N", "N", "N", "N", "N", "N", "N", "N", "Al", "Al", "Al", "Al", "Al", "Al", "Al", "Al", "Al", "Al", "Sc", "Sc", "Al", "Sc", "Al", "Al", "Al", "Al", "Al", "Al", "Sc", "Sc", "Al", "Al", "Sc", "Al", "Al", "Al", "Al", "Al", "Al", "Al", "Al", "Al", "Al", "Sc", "Sc", "Sc", "Al", "Al", "Al", "Al", "Al", "Al"], "cartesian_positions_angstrom": [[-0.505, 0.354, -15.528], [-8.823, 0.358, -15.525], [-4.655, 0.332, -15.557], [-4.659, 3.013, -15.428], [-0.514, 3.05, -15.398], [-8.81, 3.052, -15.387], [-10.877, 1.811, -14.107], [-2.566, 4.309, -14.138], [-6.75, 4.313, -14.137], [-2.543, 1.665, -14.044], [-6.772, 1.667, -14.045], [-10.874, 4.449, -14.001], [-4.66, 2.898, -12.479], [-0.586, 3.213, -12.299], [-8.732, 3.212, -12.298], [-5.984, 0.172, -12.062], [-3.342, 0.168, -12.065], [-10.872, 0.65, -11.649], [-10.871, 2.521, -10.299], [-12.354, 5.312, -10.287], [-9.389, 5.312, -10.287], [-1.47, 2.727, -10.288], [-4.659, 2.761, -10.286], [-7.849, 2.727, -10.288], [-3.063, 0.069, -10.196], [-6.257, 0.068, -10.192], [-3.078, 1.89, -9.717], [-6.241, 1.89, -9.716], [-1.526, 4.5, -9.679], [-7.794, 4.499, -9.677], [-4.66, 4.538, -9.675], [-0.038, 1.738, -9.612], [-9.281, 1.738, -9.612], [-10.871, 4.293, -9.616], [-6.218, 1.829, -7.786], [-3.101, 1.83, -7.786], [-1.547, 4.488, -7.767], [-7.773, 4.488, -7.765], [-4.659, 4.515, -7.771], [-0.003, 1.765, -7.731], [-9.315, 1.764, -7.731], [-10.872, 4.428, -7.737], [-3.103, 0.03, -7.201], [-6.216, 0.029, -7.201], [-4.659, 2.716, -7.199], [-1.559, 2.698, -7.172], [-7.759, 2.698, -7.171], [-12.424, 5.351, -7.157], [-9.319, 5.351, -7.156], [-10.871, 2.648, -7.137], [-9.321, -0.009, -5.262], [-10.871, 2.677, -5.252], [-6.215, 5.389, -5.286], [-7.766, 2.692, -5.269], [-3.104, 5.389, -5.286], [-4.659, 2.698, -5.284], [0.003, -0.009, -5.262], [-1.552, 2.692, -5.27], [-10.871, 4.474, -4.673], [-0.006, 1.787, -4.676], [-7.759, 4.485, -4.683], [-9.312, 1.787, -4.676], [-4.659, 4.492, -4.695], [-6.208, 1.798, -4.687], [-1.56, 4.485, -4.683], [-3.11, 1.798, -4.687], [-10.871, 4.483, -2.781], [0.0, 1.793, -2.781], [-7.765, 4.483, -2.781], [-9.318, 1.793, -2.781], [-4.659, 4.483, -2.781], [-6.212, 1.793, -2.781], [-1.553, 4.483, -2.781], [-3.106, 1.793, -2.781], [-9.318, 0.0, -2.193], [-10.871, 2.69, -2.193], [-6.212, 5.38, -2.193], [-7.765, 2.69, -2.193], [-3.106, 5.38, -2.193], [-4.659, 2.69, -2.193], [0.0, 0.0, -2.193], [-1.553, 2.69, -2.193], [-9.318, 0.0, -0.294], [-10.871, 2.69, -0.294], [-6.212, 5.38, -0.294], [-7.765, 2.69, -0.294], [-3.106, 5.38, -0.294], [-4.659, 2.69, -0.294], [0.0, 0.0, -0.294], [-1.553, 2.69, -0.294], [-10.871, 4.483, 0.294], [0.0, 1.793, 0.294], [-7.765, 4.483, 0.294], [-9.318, 1.793, 0.294], [-4.659, 4.483, 0.294], [-6.212, 1.793, 0.294], [-1.553, 4.483, 0.294], [-3.106, 1.793, 0.294], [-10.871, 4.483, 2.193], [0.0, 1.793, 2.193], [-7.765, 4.483, 2.193], [-9.318, 1.793, 2.193], [-4.659, 4.483, 2.193], [-6.212, 1.793, 2.193], [-1.553, 4.483, 2.193], [-3.106, 1.793, 2.193], [-9.318, 0.0, 2.781], [-10.871, 2.69, 2.781], [-6.212, 5.38, 2.781], [-7.765, 2.69, 2.781], [-3.106, 5.38, 2.781], [-4.659, 2.69, 2.781], [0.0, 0.0, 2.781], [-1.553, 2.69, 2.781], [-9.317, -0.012, 4.669], [-10.877, 2.69, 4.679], [-6.206, 5.379, 4.679], [-7.758, 2.69, 4.679], [-3.106, 5.387, 4.687], [-4.654, 2.698, 4.693], [-0.006, -0.001, 4.678], [-1.559, 2.698, 4.692], [-10.878, 4.488, 5.263], [-0.009, 1.788, 5.264], [-7.757, 4.488, 5.264], [-9.317, 1.782, 5.231], [-4.653, 4.495, 5.289], [-6.203, 1.789, 5.266], [-1.559, 4.494, 5.288], [-3.106, 1.793, 5.291], [-9.318, 1.765, 7.104], [-0.009, 1.783, 7.159], [-6.204, 1.785, 7.162], [-10.88, 4.487, 7.166], [-7.754, 4.487, 7.168], [-1.561, 4.506, 7.202], [-4.651, 4.508, 7.203], [-3.106, 1.797, 7.204], [-10.856, 2.668, 7.682], [-7.782, 2.669, 7.687], [-1.542, 2.705, 7.762], [-4.668, 2.707, 7.762], [-9.317, 5.375, 7.746], [-0.002, 0.006, 7.798], [-6.209, 0.007, 7.801], [-3.106, 0.013, 7.848], [-10.823, 2.627, 9.536], [-7.818, 2.627, 9.543], [-1.516, 2.711, 9.641], [-4.692, 2.716, 9.642], [-9.316, 5.33, 9.669], [-12.406, -0.001, 9.752], [-6.229, 0.004, 9.754], [-3.104, 0.035, 9.819], [-10.849, 4.361, 10.198], [-7.784, 4.362, 10.207], [-3.106, 1.893, 10.255], [-6.246, 1.847, 10.251], [-12.387, 1.839, 10.254], [-9.322, 1.738, 10.281], [-1.53, 4.44, 10.413], [-4.681, 4.445, 10.42], [-11.45, 2.984, 12.505], [-7.138, 2.985, 12.511], [-7.017, 0.289, 12.606], [-11.569, 0.291, 12.61], [-3.088, 2.95, 12.629], [-3.093, 0.258, 12.658], [-9.294, 1.68, 13.652], [-9.293, 4.382, 13.874], [-5.118, 4.283, 14.032], [-1.054, 4.286, 14.027], [-1.065, 1.612, 14.07], [-5.111, 1.612, 14.079], [-11.336, 2.968, 15.405], [-7.26, 2.974, 15.407], [-7.245, 0.284, 15.469], [-11.354, 0.279, 15.471], [-3.086, 2.971, 15.51], [-3.082, 0.277, 15.542], [-1.0, 4.311, 16.943], [-5.174, 4.317, 16.935], [-9.295, 4.312, 16.902], [-1.006, 1.62, 16.946], [-5.169, 1.626, 16.951], [-9.294, 1.621, 16.904], [-3.092, 2.965, 18.405], [-7.227, 2.968, 18.376], [-11.364, 2.963, 18.365], [-3.094, 0.274, 18.449], [-7.229, 0.279, 18.422], [-11.359, 0.272, 18.423], [-1.017, 1.62, 19.839], [-5.162, 1.619, 19.882], [-9.288, 1.623, 19.822], [-1.015, 4.305, 19.862], [-5.164, 4.315, 19.856], [-9.29, 4.307, 19.856]]}}], "notes_on_the_results": {"notes": ["the search could add or remove atoms at the chemical potentials given, as if from a reservoir, and the interface energy includes what that gained; had the two crystals been their only source, with pure elements left over, the same cells would give 2.08 J/m², or less if those elements reacted in turn"]}, "run_times": ["structure search with the learned potential PET-MAD, 3 runs (77 to 241 atoms): 365 to 1,064 s each on 16 vCPUs (AMD EPYC).", "r²SCAN relaxation in our DFT code, 2 runs (198 to 241 atoms): 173 to 515 s each on 16 vCPUs (AMD EPYC, Intel Xeon).", "r²SCAN single point in our DFT code (241 atoms): 920 s on 16 vCPUs (AMD EPYC).", "r²SCAN single point in our DFT code (198 atoms): 78 s on 16 vCPUs (AMD EPYC)."]}